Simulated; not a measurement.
{"formula": "MgZnSe2", "space_group": "Pmn2_1", "property": "point defect", "of": {"defect": "Zn on Se's site", "site": ["Se", "2a", 0, 0.4262, 0.129]}, "method": {"name": "DD-RSH-CAM supercell at one k-point, with the atoms held where r²SCAN+rVV10 left them after a search in PBEsol, and corrected for its size", "program": "VASP 6.6.1, with our DFT code for the band gap and the permittivities, and pydefect 0.10.1 for the correction", "known_error": "This sort of defect wasn't checked systematically, but donors' levels deeper than 0.1 eV were 0.4 eV from measured ones on average, and anion vacancies' 0.2 eV."}, "notes": ["Charges from +2 to −4 were calculated, in a supercell of 48 atoms whose images lie 9.8 Å apart. There, at one mean-value k-point, away from Γ, VASP relaxed 24 defect structures with PBEsol, and then, with r²SCAN+rVV10, the best at each charge that the defect held. A relaxation stops, often at its first step in the second functional, once it is predicted to gain under 4 meV more in the first or 8 meV in the second, and that gain is counted. One that runs out of steps may have up to 50 meV left. The size correction (after Kumagai and Oba) uses a static permittivity of 7.6 to 8.2 by axis. Of two sites it is on the one that is lowest at a charge of −4, by 1.38 eV in PBEsol. Its other charges were started only there, and on another site its levels may differ.", "Only the nearest neighbours are listed, so longer bonds may be left out.", "The remaining notes are on the crystal's structure and ground state.", "The gap in r²SCAN+rVV10 is typically 20 to 30% too narrow, by our tests."], "caution": "Some of these results are doubtful; see the notes after them.", "structure": {"cell": {"a": 4.079, "b": 7.131, "c": 6.657}, "sites": [["Mg", "2a", 0, 0.0864, 0], ["Zn", "2a", 0, 0.4209, 0.499], ["Se", "2a", 0, 0.0958, 0.6168], ["Se", "2a", 0, 0.4262, 0.129]], "relaxed_in": "r²SCAN+rVV10", "starting_structure": "a calculated one from the Alexandria database"}, "values": {"host_band_gap_eV": 3.81, "stable_charges": [2, 1, 0, -1, -2], "transition_levels": [{"charges": "+2/+1", "above_valence_band_eV": 2.05, "below_conduction_band_eV": 1.77}, {"charges": "+1/0", "above_valence_band_eV": 2.57, "below_conduction_band_eV": 1.24}, {"charges": "0/-1", "above_valence_band_eV": 3.08, "below_conduction_band_eV": 0.73}, {"charges": "-1/-2", "above_valence_band_eV": 3.72, "below_conduction_band_eV": 0.1}]}, "ground_state": {"method": "r²SCAN+rVV10", "program": "our DFT code", "energy_above_hull_meV_per_atom": 27, "magnetic_order": "none"}, "notes_on_the_results": {"notes": ["VASP then ran DD-RSH-CAM on five of the defect's structures and on the perfect cell, with the atoms held. Those are the states that were stable in r²SCAN or might become so, and the hybrid hasn't tested any other charge. The valence-band top is the perfect cell's highest level, moved by r²SCAN's step from its k-point to the true top, and the gap of 3.8 eV is DD-RSH-CAM's by our DFT code. DD-RSH-CAM's share of exact exchange falls from 100% at short range to 19% at long range, which is the inverse of the crystal's electronic permittivity, and is half way between at 0.4 Å.", "As the Fermi level rises through the gap, the defect's charge goes from +2 to +1, then 0, then −1, then −2. (+2/+1) lies 2.05 eV above the valence-band top and 1.77 eV below the conduction-band bottom. (+1/0) lies 2.57 eV above the valence-band top and 1.24 eV below the conduction-band bottom. (0/−1) lies 3.08 eV above the valence-band top and 0.73 eV below the conduction-band bottom. (−1/−2) lies 3.72 eV above the valence-band top and 0.10 eV below the conduction-band bottom.", "Counting from the valence-band top, the study from r²SCAN+rVV10's energies, in HSE06's gap of 3.0 eV, has (+2/+1) at 1.41 eV; (+1/0) at 1.84 eV; (0/−1) at 2.42 eV. That puts (+2/+1) 1.60 eV, (+1/0) 1.17 eV and (0/−1) 0.59 eV below HSE06's conduction-band bottom.", "At a charge of −2, it has 3 Zn at 2.30 to 2.40 Å and 1 Mg at 2.64 Å, where Se had 3 Zn at 2.47 Å and 1 Mg at 2.57 Å, and lies 0.4 Å off the site, and one Zn atom has moved 1.0 Å off its site. At a charge of −1, with one unpaired electron and 69% of the atoms' spin on three Zn, it has 3 Zn at 2.37 to 2.41 Å and 1 Mg at 2.73 Å, where Se had 3 Zn at 2.47 Å and 1 Mg at 2.57 Å, and lies 0.4 Å off the site, and one Zn atom has moved 0.9 Å off its site. At a charge of 0, it has 3 Zn at 2.38 to 2.72 Å and 1 Mg at 2.82 Å, where Se had 3 Zn at 2.47 Å and 1 Mg at 2.57 Å, and lies 0.5 Å off the site, and one Zn atom has moved 0.7 Å off its site. At a charge of +1, with one unpaired electron and 66% of the atoms' spin on three Zn, it has 3 Zn at 2.47 to 2.97 Å and 1 Mg at 3.03 Å, where Se had 3 Zn at 2.47 Å and 1 Mg at 2.57 Å, and lies 0.5 Å off the site. At a charge of +2, it has 3 Zn at 2.76 Å and 2 Se at 3.15 Å, where Se had 3 Zn at 2.47 Å and 1 Mg at 2.57 Å (of which 1 Mg is now 3.67 Å away), and lies 0.9 Å off the site.", "At a charge of +1, DD-RSH-CAM leaves a force of 0.8 eV/Å, net of any in the perfect cell, on an atom, so that state might gain up to some tenths of an eV by relaxing.", "That near the conduction-band bottom, and at so high a charge, (−1/−2) may not lie in the gap at all, given the error of the correction for the cell's size.", "Another form of this crystal is 3 meV per atom lower, so this one may be unstable to a distortion that this supercell can't hold."]}, "run_times": {"this_property": ["Our DFT code, r²SCAN DFPT permittivity and Born charges with their ground state (8 atoms, 90 k-points, further k-points of its own for the field's response): 33 s on 16 vCPUs (AMD EPYC).", "Our DFT code, RPA@r²SCAN dielectric matrix at one q-point with its ground state (8 atoms, 2 k-points, 808 empty bands, 150 eV screening cutoff): 12 s on 16 vCPUs (AMD EPYC).", "Our DFT code, DD-RSH-CAM single point (8 atoms, 54 k-points): 55 s on 16 vCPUs (AMD EPYC).", "Our DFT code, r²SCAN single point, 2 runs (8 atoms): 9 s (54 k-points) and 15 s (192 k-points) on 4 vCPUs (AMD EPYC).", "Our DFT code, r²SCAN single point with band energies, 3 runs (8 atoms): from 8 s (54 k-points, bands at 4 k-points) to 15 s (108 k-points, bands at 4 k-points) on 4 vCPUs (AMD EPYC), summing to 37 s.", "Our DFT code, HSE06 single point (8 atoms, 54 k-points): 28 s on 16 vCPUs (AMD EPYC).", "Our DFT code, r²SCAN DFPT Γ-point phonons, permittivity and Born charges with their ground state (8 atoms, 90 k-points, further k-points of its own for the field's response): 63 s on 16 vCPUs (AMD EPYC).", "pydefect, finite-size charge corrections, 31 runs: 2 to 3 s each on 4 vCPUs (AMD EPYC), summing to 63 s.", "Its runs, timed or not, include those on the perfect crystal, and the semilocal search for the defect's structures."]}}